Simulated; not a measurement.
{"formula": "Ba3AgRu2O9", "space_group": "P-3m1", "property": "band gap", "method": {"name": "HSE06, without phonons or spin–orbit coupling", "program": "dft", "known_error": "In our tests HSE06 left no gap in two magnets that are measured to have one of about 1 eV or more."}, "notes": ["The calculation keeps the crystal's symmetry, so it could miss a gap that needs orbitals or charges to order, or atoms to pair.", "Spin–orbit coupling, which is left out, can open a gap in a partly filled 4d or 5d shell.", "The remaining notes are on the crystal's structure and ground state.", "Without a U, r²SCAN can turn an insulating oxide or halide with moments into a metal.", "r²SCAN can give a metal moments that are too large, or that the real one lacks, and can choose the wrong order."], "caution": "The crystal's structure or ground state is in some doubt; see the notes after the results.", "values": {"band_gap_eV": 0.0}, "structure": {"cell": {"a": 5.784, "c": 7.256}, "sites": [["Ag", "1a", 0, 0, 0], ["Ba", "1b", 0, 0, 0.5], ["Ba", "2d", "1/3", "2/3", 0.1732], ["Ru", "2d", "1/3", "2/3", 0.6647], ["O", "3f", 0.5, 0, 0.5], ["O", "6i", 0.1772, 0.8228, 0.8047]], "relaxed_in": "r²SCAN", "starting_structure": "a calculated one from the Alexandria database"}, "ground_state": {"method": "r²SCAN", "program": "dft", "energy_above_hull_meV_per_atom": 6, "band_gap_eV": 0.0, "magnetic_order": "antiferromagnetic"}, "notes_on_the_results": {"notes": ["The remaining notes are on the crystal's structure and ground state.", "The ground state's Fermi level lies about 0.2 eV below a gap of about 1.0 eV, with 2 holes between them for every 30 atoms.", "The ground state leaves out spin–orbit coupling, which is strong on Ru, and can change or remove the moments, and with them the order and any gap."]}, "run_times": {"this_property": ["HSE06 single point with band energies, 2 runs (30 atoms, 50 k-points, bands at 5 k-points, spin-polarised): 92 to 99 s each on 32 vCPUs (AMD EPYC).", "PBEsol+U single point, 6 runs (30 atoms, 9 k-points, spin-polarised): 11 to 21 s each on 4 vCPUs (AMD EPYC), summing to 1.8 min.", "PBEsol+U search for the lowest filling of the orbitals (30 atoms, 9 k-points, spin-polarised, light settings): 98 s on 4 vCPUs (AMD EPYC).", "Together these used 1.9 vCPU-hours."]}}